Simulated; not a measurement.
{"formula": "Bi4Mn3ScO12", "space_group": "C2", "property": "refractive index and optical absorption", "method": {"name": "r²SCAN+U by independent particles, moved to HSE06's gap, without excitons, local fields, phonons or spin–orbit coupling", "program": "dft", "known_error": "We have no test on magnets, and in our tests on 54 other crystals with direct gaps over 1.2 eV, it missed the refractive index measured below the gap by 3% on average."}, "notes": ["The onsets share the error of HSE06's gap. In our tests on 44 magnetic insulators of 3d metals, HSE06 missed the measured gap, mostly an edge of absorption, by 0.7 eV on average, and was usually too wide.", "Coordinates of k are in the reciprocal axes of the conventional cell.", "The remaining notes are on the crystal's structure and ground state.", "In our tests on oxides, the gap in r²SCAN with a U missed measured ones by 0.5 eV on average, and was about as often too wide as too narrow.", "r²SCAN+U can choose the wrong magnetic order, or give one to a crystal that really has none."], "caution": "Some of these results are doubtful; see the notes after them.", "values": {"refractive_index_at_long_wavelengths": 2.45, "electronic_permittivity": 6.01, "refractive_index_at_589_nm": 2.69, "refractive_index_at_589_nm_by_polarisation": {"along b": 2.63, "perpendicular to the ab plane": 2.67, "along a": 2.77}, "birefringence_at_long_wavelengths": 0.087, "birefringence_at_589_nm": 0.14, "abbe_number": null, "onset_of_direct_absorption_at_1_per_μm_eV": 2.37, "onset_above_band_gap_eV": 0.15, "onset_of_direct_absorption_at_10_per_μm_eV": 2.42, "direct_absorption_at_589_nm_per_μm": 0, "efficiency_of_an_ideal_solar_cell_0.5_μm_thick_by_direct_absorption_percent": 13.7}, "structure": {"cell": {"a": 9.591, "b": 5.726, "c": 9.854, "beta": 109.06}, "sites": [["Bi", "4c", 0.1295, 0, 0.3695], ["Bi", "4c", 0.1428, 0.5679, 0.8792], ["Mn", "2a", 0, 0.988, 0], ["Mn", "4c", 0.244, 0.5343, 0.2512], ["Sc", "2b", 0, 0.5607, 0.5], ["O", "4c", 0.0857, 0.6152, 0.3303], ["O", "4c", 0.1079, 0.95, 0.8359], ["O", "4c", 0.1409, 0.2045, 0.119], ["O", "4c", 0.1432, 0.7312, 0.0867], ["O", "4c", 0.156, 0.8441, 0.5857], ["O", "4c", 0.1612, 0.3554, 0.6301]], "relaxed_in": "r²SCAN+U (U = 1.7 eV on Mn)", "starting_structure": "a calculated one from the Materials Project"}, "ground_state": {"method": "r²SCAN+U", "program": "dft", "energy_above_hull_meV_per_atom": 29, "magnetic_order": "ferromagnetic", "kind_of_order_is_decided_in_this_method": false}, "notes_on_the_results": {"notes": ["Every transition is moved up by 1.33 eV, which makes the least direct gap 2.37 eV, as in HSE06. The band gap in HSE06 is 2.22 eV, and without phonons nothing is absorbed between the two.", "The transition across r²SCAN+U's least direct gap, at a point near k = (0.02, 0.4, −0.5), is weak: its Kane energy 2|p|²/m is 0.14 eV, as a mean over polarisations. No transition at that point up to 3.0 eV higher has a mean Kane energy of 1 eV. But absorption is strong just above that gap, so the transition across the least direct gap doesn't describe the edge.", "Up to 9 eV, the mean ε₂, smoothed by 0.1 eV, has peaks of 2.1 at 2.5 eV, 3.9 at 3.1 eV and 9.4 at 7.0 eV.", "The mean index doesn't rise from 656 nm to 486, where it is 2.61 and 2.47, so it has no Abbe number.", "Sunlight (AM1.5G) offers 10.2 mA/cm² above the band gap of 2.22 eV, of which a film 500 nm thick on a mirror, with no reflection at its front, absorbs 7.8 by direct transitions. With only the radiative loss of a perfect absorber with that gap, a film's efficiency would be 13.7%. That is as uncertain as the absorption near the edge.", "The shift exceeds the gap that it corrects, so the strength of the absorption near the edge is uncertain. Where that absorption is strong, the index is uncertain too, even at long wavelengths. In a magnet one shift for all transitions is crude, and those within an ion's own shell, which colour many such crystals, are missing. If p, d or f levels of Bi form a band edge, spin–orbit coupling mixes them, which can brighten a weak or forbidden transition, though not one that parity forbids.", "The remaining notes are on the crystal's structure and ground state.", "The magnetic order is undecided, since the lowest states are too close to rank with confidence."]}, "run_times": {"this_property": ["HSE06 single point with band energies (20 atoms, 30 k-points, bands at 6 k-points, spin-polarised): 70 s on 16 vCPUs (AMD EPYC).", "r²SCAN+U single point with independent-particle optics (20 atoms, 192 k-points, 177 bands, k·p interpolation between the k-points, spin-polarised): 2.0 min on 16 vCPUs (AMD EPYC).", "r²SCAN+U single point with independent-particle optics (20 atoms, 192 k-points, 1 k-point for the optics, 46 empty bands, spin-polarised): 2.3 min on 16 vCPUs (Intel Xeon).", "Together these used 88 vCPU-minutes."]}}